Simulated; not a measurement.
{"formula": "SiHTe", "space_group": "C2/m", "property": "refractive index and optical absorption", "method": {"name": "r²SCAN+rVV10 by independent particles, moved to HSE06's gap, without excitons, local fields, phonons or spin–orbit coupling", "program": "dft", "known_error": "In our tests on 54 crystals with direct gaps over 1.2 eV, it missed the refractive index measured below the gap by 3% on average, while Abbe numbers were about a quarter too high, and absorption near the edge was often only half the measured."}, "notes": ["Local fields would lower the index and the absorption most for light polarised perpendicular to its chains. If p, d or f levels of Te form a band edge, spin–orbit coupling mixes them, which can brighten a weak or forbidden transition, though not one that parity forbids, and can shrink the spread between polarisations.", "The onsets share the error of HSE06's gap. In our tests on 150 semiconductors to which it gave 1 to 4 eV, HSE06 missed the measured gap by 0.3 eV on average, and was up to about 1 eV too narrow in ionic ones.", "Coordinates of k are in the reciprocal axes of the conventional cell.", "The remaining notes are on the crystal's structure and ground state.", "The gap in r²SCAN+rVV10 is typically 20 to 30% too narrow, by our tests."], "structure": {"cell": {"a": 12.004, "b": 3.819, "c": 9.062, "beta": 128.4}, "sites": [["Si", "4i", 0.0448, 0, 0.4179], ["H", "4i", 0.2032, 0, 0.5506], ["Te", "4i", 0.4429, 0, 0.1871]], "relaxed_in": "r²SCAN+rVV10", "starting_structure": "a calculated one from the Alexandria database"}, "values": {"refractive_index_at_long_wavelengths": 2.32, "electronic_permittivity": 5.4, "refractive_index_at_589_nm": 2.5, "refractive_index_at_589_nm_by_polarisation": {"at 16° from a": 2.07, "at 23° from c": 2.55, "along b": 2.83}, "birefringence_at_long_wavelengths": 0.624, "birefringence_at_589_nm": 0.761, "abbe_number": null, "onset_of_direct_absorption_at_1_per_μm_eV": 2.8, "onset_above_band_gap_eV": 0.26, "onset_of_direct_absorption_at_10_per_μm_eV": 3.4, "direct_absorption_at_589_nm_per_μm": 0, "efficiency_of_an_ideal_solar_cell_0.5_μm_thick_by_direct_absorption_percent": 7.3}, "ground_state": {"method": "r²SCAN+rVV10", "program": "dft", "energy_above_hull_meV_per_atom": 54, "magnetic_order": "none"}, "notes_on_the_results": {"notes": ["Every transition is moved up by 0.49 eV, which makes the least direct gap 2.61 eV, as in HSE06. The band gap in HSE06 is 2.54 eV, and without phonons nothing is absorbed between the two.", "The transition across r²SCAN+rVV10's least direct gap, at the zone-boundary point k = (0, 0, 0.5), is weak: its Kane energy 2|p|²/m is 0.72 eV, as a mean over polarisations. The first transition at that point whose mean Kane energy is 1 eV or more lies 1.27 eV higher.", "Some polarisation reaches 1 per μm at 2.65 eV, and at 3.20 eV all of them do, a spread of 0.55 eV. The first polarisation lies at 19° from c and the last nearly perpendicular to the bc plane, 62° apart.", "Up to 10 eV, the mean ε₂, smoothed by 0.1 eV, has peaks of 7.0 at 4.5 eV, 9.6 at 5.1 eV and 6.2 at 7.8 eV.", "The mean index rises by 0.1748 from 656 to 486 nm, for an Abbe number of 8.6, which doesn't count, since the crystal absorbs at or near those wavelengths.", "Sunlight (AM1.5G) offers 5.8 mA/cm² above the band gap of 2.54 eV, of which a film 500 nm thick on a mirror, with no reflection at its front, absorbs 3.5 by direct transitions. With only the radiative loss of a perfect absorber with that gap, a film's efficiency would be 7.3%."]}, "run_times": {"this_property": ["HSE06 single point with band energies (6 atoms, 60 k-points, bands at 10 k-points): 14 s on 16 vCPUs (Intel Xeon).", "r²SCAN+rVV10 single point with independent-particle optics (6 atoms, 108 k-points, 51 bands, k·p interpolation between the k-points): 36 s on 4 vCPUs (Intel Xeon).", "r²SCAN+rVV10 single point with independent-particle optics (6 atoms, 108 k-points, 1 k-point for the optics, 12 empty bands): 18 s on 4 vCPUs (Intel Xeon).", "Together these used 7.3 vCPU-minutes."]}}